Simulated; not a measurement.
{"formula": "HoP5O14", "space_group": "C2/c", "property": "relaxed structure and formation energy", "method": {"name": "r²SCAN", "program": "our DFT code", "known_error": "On compounds of trivalent lanthanides with 4f in the core in our tests, it missed measured volumes by 1.5% and five formation enthalpies by 0.1 eV per atom on average. Its competing phases and elements may have used any of our builds. Put on one zero, their energies agreed within 0.13 meV per atom in nine of ten, but about one magnetic run in fifty ended in another state."}, "notes": ["A learned potential took the relaxation's first steps, and DFT finished it. No distortion of lower symmetry was looked for, except any that an order of spins or orbitals brings, so the crystal may be unstable against one.", "The hull is built from a list of measured and predicted phases of these elements, in the same method. Most of those were relaxed by a learned potential and then loosely by DFT, which in a few left the potential's cell as it was.", "A label such as Ho1 counts that element's sites, in the structure's order.", "Ho is calculated as trivalent, with its 4f electrons held in the core, so their moment and levels are left out. Its PAW file is pslibrary's, regenerated with an added f projector that was set by agreement with VASP.", "Holding 4f in the core leaves false steps in formation energy from one lanthanide to the next. In our tests against measurement, and relative to La₂O₃, the sesquioxides in plain r²SCAN are bound too weakly by 0.4 eV for each Pr, 0.25 for Nd and 0.1 for Sm, and too strongly by up to 0.1 for Tb to Er and 0.2 for Tm. Gd's and Lu's, with 4f in the valence, are 0.15 and 0.2 too weak on that scale. The steps are smaller in alloys. The energy above the hull mostly cancels these steps. A frozen 4f shell overstates the lanthanides' contraction. In our r²SCAN tests against measured cells, insulators' volumes were typically 2% too large with Pr or Nd and 1 to 2% too small with Dy to Tm, against 0.5% too large with Y, La or Lu.", "The gap in r²SCAN is usually too narrow, but the 4f levels that are left out, above all Pr's and Tb's, can really lie inside a wide gap, and make the real one narrower still."], "structure": {"cell": {"a": 12.886, "b": 12.769, "c": 12.414, "beta": 91.38}, "sites": [["Ho", "4e", 0, 0.0198, 0.25], ["Ho", "4e", 0, 0.4686, 0.25], ["P", "8f", 0.0242, 0.3495, 0.5335], ["P", "8f", 0.1458, 0.0337, 0.9993], ["P", "8f", 0.149, 0.1686, 0.6031], ["P", "8f", 0.1766, 0.2482, 0.2601], ["P", "8f", 0.1824, 0.3638, 0.8908], ["O", "8f", 0.0245, 0.3994, 0.4268], ["O", "8f", 0.0601, 0.4038, 0.6332], ["O", "8f", 0.0771, 0.0652, 0.0877], ["O", "8f", 0.0861, 0.2402, 0.5223], ["O", "8f", 0.0897, 0.1285, 0.6931], ["O", "8f", 0.0916, 0.3023, 0.944], ["O", "8f", 0.112, 0.0378, 0.8857], ["O", "8f", 0.1147, 0.1547, 0.2845], ["O", "8f", 0.1276, 0.349, 0.2316], ["O", "8f", 0.1527, 0.4521, 0.8216], ["O", "8f", 0.1936, 0.0826, 0.5266], ["O", "8f", 0.2429, 0.2735, 0.8355], ["O", "8f", 0.2448, 0.2374, 0.6363], ["O", "8f", 0.2493, 0.3973, 0.9926]], "relaxed_in": "r²SCAN", "before_relaxation": {"source": "a measured one from the Crystallography Open Database", "space_group": "C2/c", "cell": {"a": 12.881, "b": 12.771, "c": 12.424, "beta": 91.34}, "sites": [["Ho", "4e", 0, 0.0209, 0.25], ["Ho", "4e", 0, 0.4683, 0.25], ["P", "8f", 0.025, 0.3483, 0.5323], ["P", "8f", 0.1465, 0.0335, 0.9976], ["P", "8f", 0.1489, 0.1678, 0.6028], ["P", "8f", 0.1791, 0.2494, 0.2596], ["P", "8f", 0.182, 0.3619, 0.8907], ["O", "8f", 0.0285, 0.3968, 0.428], ["O", "8f", 0.0573, 0.4059, 0.6316], ["O", "8f", 0.0767, 0.0662, 0.0837], ["O", "8f", 0.0857, 0.2384, 0.5212], ["O", "8f", 0.0882, 0.1276, 0.6914], ["O", "8f", 0.0935, 0.3022, 0.9471], ["O", "8f", 0.1129, 0.036, 0.8866], ["O", "8f", 0.1147, 0.1579, 0.2825], ["O", "8f", 0.1321, 0.3497, 0.2322], ["O", "8f", 0.1522, 0.4508, 0.8216], ["O", "8f", 0.1945, 0.081, 0.5265], ["O", "8f", 0.2391, 0.2714, 0.8335], ["O", "8f", 0.2449, 0.2379, 0.6361], ["O", "8f", 0.2483, 0.3963, 0.9922]]}}, "values": {"formation_energy_eV_per_atom": -2.548, "energy_above_hull_meV_per_atom": 0, "band_gap_eV": 6.28, "gap_is_direct": false, "least_direct_gap_eV": 6.35, "density_g_per_cm3": 3.54, "volume_Å3_per_atom": 12.76, "magnetic_order_without_4f_moments": "none", "dimensions_of_bonding": 3, "is_polar": false, "nearest_neighbours_Å": {"P–O": 1.46, "Ho–O": 2.26}, "neighbours": {"Ho1 and Ho2": "8 O at 2.26 to 2.38 Å", "P1, P2, P3, P4 and P5": "4 O at 1.46 to 1.64 Å", "O1, O2, O3, O5, O7, O8, O9 and O10": "1 P at 1.46 to 1.48 Å and 1 Ho at 2.26 to 2.38 Å", "O4, O6, O11, O12, O13 and O14": "2 P at 1.56 to 1.64 Å (125 to 142° apart)"}, "lowest_mixture_of_other_formulas": [{"formula": "HoP3O9", "space_group": "Cc", "share_of_atoms": 0.65, "formation_energy_eV_per_atom": -2.733, "structure_is_by_analogy": true}, {"formula": "P2O5", "space_group": "Pnma", "share_of_atoms": 0.35, "formation_energy_eV_per_atom": -2.118, "structure_is_from": "the Materials Project"}], "energy_above_that_mixture_meV_per_atom": -30}, "measured": ["Measured at an unlisted temperature: a = 12.881 Å, b = 12.771 Å, c = 12.424 Å and β = 91.34° (Crystal Structure Communications 2, 387, 1973; COD 1007040). The relaxed volume is 0.1% smaller. In the measured cell, the relaxed fractional coordinates put every atom within 0.07 Å of its measured place."], "notes_on_the_results": {"notes": ["Through its 8 O, each Ho shares corners with 8 P. Through their 4 O, P1, P2 and P4 each share corners with 2 Ho and 2 P (P–O–P 125 to 142°). Through their 4 O, P3 and P5 each share corners with 1 Ho and 3 P (P–O–P 125 to 142°).", "The formation energy is relative to hcp Ho (taken without spin, though weak 5d moments would lower that metal by about 20 meV per atom in r²SCAN with 4f frozen), black P (measured enthalpies usually start from red P or else from white P, which lies higher) and O₂ molecules.", "Another structure of this formula, a measured one (COD 1007230) in space group Pnma, lies 4 meV per atom above the crystal, which counts as a tie, and its volume is about 3% smaller.", "The relaxed crystal is itself among the listed phases, one from the Materials Project, and the Materials Project or the COD lists a sample in its space group.", "No moments survive from a start with parallel spins.", "The band gap is indirect, from the zone-boundary point k = (1, 0, 0) to Γ. The least direct gap lies at Γ. Here k is in the reciprocal axes of the conventional cell."]}, "run_times": {"relaxation_and_ground_state": ["The learned potential PET-OMat, first guess at the structure, which DFT may not use (80 atoms): 17 s on 4 vCPUs (Intel Xeon).", "Our DFT code, r²SCAN single point, 2 runs (80 atoms): 15 s (36 k-points) and 24 s (12 k-points, spin-polarised) on 16 vCPUs (AMD EPYC).", "Our DFT code, r²SCAN relaxation (80 atoms, 12 k-points, 8 steps): 25 s on 16 vCPUs (AMD EPYC).", "Our DFT code, r²SCAN single point with band energies, 2 runs (80 atoms, 12 k-points): 13 s (bands at 10 k-points) and 72 s (bands at 54 k-points) on 16 vCPUs (AMD EPYC).", "Together these used 41 vCPU-minutes."]}}